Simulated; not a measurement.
{"formula": "FeCo5Ni2", "space_group": "I4/mmm", "property": "magnetocrystalline anisotropy and orbital moments", "method": {"name": "r²SCAN with spin–orbit coupling, in the projected form, by second variation, summed by tetrahedra, without the spins' canting", "program": "dft", "known_error": "On 20 ferromagnetic metals in our tests, given their measured structures and orders, it had the measured easy direction for 16 and the anisotropy constant within a factor of two for 10, but another order can reverse its sign. r²SCAN has no unique form for spins that can tilt. On 60 random magnets with small cells, in the DFT code but with smearing, older PAW data and coarser k-meshes, the spin–orbit part in its multicollinear form, which we trust less, differed from the projected form's by a median of 21%, and had the other sign for 6."}, "notes": ["The anisotropy is for 0 K, and includes the dipolar energy. We haven't tested the orbital moments against measurements.", "An element's sites are numbered as they come in the structure.", "The remaining notes are on the crystal's structure and ground state.", "r²SCAN puts the magnetic metals Cr, Fe and Co too low in energy beside many of their compounds, so one that has been made can seem unstable, most of all where that element is among its competing phases.", "r²SCAN can give a metal moments that are too large, or that the real one lacks, and can choose the wrong order."], "values": {"anisotropy_constant_MJ_per_m3": -0.57, "anisotropy_energy_meV_per_magnetic_atom": -0.039, "easy_plane_at_right_angles_to": "c", "direction_is_clear_of_the_k_point_error": true, "field_that_turns_it_out_of_the_plane_T": 0.8, "spin_magnetisation_T": 1.79, "orbital_moments_μB": {"spins along c": {"Fe": 0.051, "Co1": 0.08, "Co2": 0.083, "Ni": 0.042}, "spins along a": {"Fe": 0.056, "Co1": 0.08, "Co2": 0.08, "Ni": 0.047}}}, "structure": {"cell": {"a": 3.485, "c": 14.289}, "sites": [["Fe", "2a", 0, 0, 0], ["Co", "2b", 0, 0, 0.5], ["Co", "8g", 0, 0.5, 0.1267], ["Ni", "4e", 0, 0, 0.2499]], "relaxed_in": "r²SCAN", "starting_structure": "a calculated one from the Alexandria database"}, "ground_state": {"method": "r²SCAN", "program": "dft", "energy_above_hull_meV_per_atom": 79, "magnetic_order": "ferromagnetic"}, "notes_on_the_results": {"notes": ["Spin–orbit coupling is added to the collinear state by second variation. In r²SCAN the spin moments within atomic spheres are Fe 2.90, Co1 1.90, Co2 1.96, Ni 0.77 μB. The magnetic atoms are taken to be those of Fe, Co1, Co2 and Ni.", "The spins lie in the plane at right angles to c. Along c they cost 0.0386 meV per magnetic atom more, so K = −0.57 MJ/m³, to within about 0.03 from the k-points and how they are summed.", "In meV per magnetic atom, the energy along a less that along c is made of −0.0358 from spin–orbit coupling in second variation with smearing, +0.0044 from removing the smearing and −0.0073 from the dipolar fields between the atoms (without a sample's shape). Half the change in each element's spin–orbit energy is Fe −0.0098, Co +0.0198, Ni −0.0454. That splits what two elements cause together equally between them, and would add up to the first part if second order were exact.", "Orbital moments are means over a site's atoms, projected on orthogonalised (Löwdin) atomic orbitals, in second variation, and positive where parallel to the atom's spin.", "As a magnet it has no easy axis, and so no magnetic hardness.", "The dipolar part is summed over the spin density of the run without spin–orbit coupling. It leaves out each atom's field on itself, taking an atom to be all the points that lie nearest to it.", "In its projected form, r²SCAN sees the spin density only along the direction that is being tested, so a tilt of the spins away from that direction has no exchange field. Symmetry lets the spins cant when they lie along some of these directions. The projected form leaves out the energy of that canting, which can exceed the whole anisotropy, and reverse its sign.", "The finest k-mesh has 4,096 points. The directions' energies are summed on it by tetrahedra, which have no smearing but converge more slowly with the k-mesh. The density, the spin and orbital moments and the elements' shares have a Gaussian smearing of 0.1 eV. The PAW data and the cutoff, of 561 eV, are the defaults of the DFT code."]}, "run_times": {"this_property": ["r²SCAN single point (8 atoms, 512 k-points, spin-polarised): 29 s on 4 vCPUs (Intel Xeon).", "NumPy and SciPy, dipolar sum over the spin density: 4 s on 4 vCPUs (Intel Xeon).", "r²SCAN single point with force-theorem magnetic anisotropy, continued from the converged state, 2 runs (8 atoms, 512 k-points, spin-polarised): 74 s and 4.2 min (4,096-point k-mesh for the non-self-consistent bands) on 4 vCPUs (Intel Xeon).", "Together these used 24 vCPU-minutes."]}}